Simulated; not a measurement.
{"material": "amorphous Zr₀.₆Hf₀.₄O₂ on Ge", "family": "amorphous insulators on silicon, germanium and other cubic channels", "design": {"channel": "Ge", "host": "Zr", "guest": "Hf", "share": 0.4, "nitrogen": 0}, "what": "one cell of amorphous Zr₀.₆Hf₀.₄O₂", "formula": "Hf13Zr20O66", "method": "Quenched from the melt with the learned potential PET-MAD, which also gave the vibrations, and relaxed with its cell in r²SCAN (our DFT code). The gap with vibrations is from one snapshot, so its difference from the gap at rest is noisy. A gap is at Γ. It passes over one filled level for every 20 anions, and up to as many empty ones that are spread over fewer than ten atoms. The optical permittivity is from r²SCAN in VASP.", "check_against_measurements": {"summary": "This method failed its check, against internal photoemission from one group on 12 channels and photoemission from seven groups on silicon. Between channels, a change in the insulator's conduction edge over the channel's valence edge was 0.68 eV off (root mean square), where 0.5 was allowed and predicting no change gives 0.70. A change of insulator was 0.69 eV off for electrons, against 0.64, and 0.87 for holes, against 0.92. Without silica, both were about twice as far off as predicting no change. Against internal photoemission, the conduction edges of insulators other than silica lay 0.5 eV too low on silicon, on average, and 0.5 eV too high on germanium. Barriers for holes were 0.7 eV too high on average, and Al₂O₃'s and HfO₂'s on silicon 0.9 to 2.3 eV too high. Nine of the alloy channels weren't compared, SiGe among them. The channel's gap, which the barrier for electrons subtracts, is unchecked, as are the density, the permittivity and the bonds.", "properties": {}}, "caveats": ["By our own rule, a cell is partly crystallised if its cations' strongest Bragg peak is over half a perfect crystal's. Glassy ones have 0.15 to 0.4 of it, and some lie between.", "The hybrid's gaps of these glasses can miss those of real films by about 2 eV either way. Silica's is 9.9 eV against a measured 8.9 (Afanas'ev and Stesmans, 2000)."], "quench_ps": 13.8, "partly_crystallised": false, "density_g_cm3": 6.915, "optical_permittivity_zz": 4.548, "gap_ev": {"r2scan": 4.239, "hse06": 5.331, "dielectric_dependent_pbe0": 5.812, "dielectric_dependent_pbe0_with_vibrations": 5.534}, "cations": {"Hf": {"anions_around": 6.846, "median_bond_angstrom": 2.122}, "Zr": {"anions_around": 6.6, "median_bond_angstrom": 2.137}}, "largest_force_left_ev_angstrom": 0.038, "structure_from_learned_potential": {"lattice_angstrom": [[10.775, 0.0, 0.0], [0.0, 10.775, 0.0], [0.0, 0.0, 10.775]], "sites_fractional": [["O", 0.0583, 0.0088, 0.8294], ["O", 0.2771, 0.4945, 0.1441], ["O", 0.7949, 0.9951, 0.2865], ["Hf", 0.751, 0.5953, 0.1256], ["Hf", 0.7117, 0.8311, 0.3392], ["O", 0.8834, 0.1814, 0.8207], ["Zr", 0.2067, 0.026, 0.7038], ["Hf", 0.4395, 0.0437, 0.422], ["O", 0.4308, 0.4103, 0.3229], ["O", 0.4455, 0.3168, 0.1023], ["Zr", 0.1075, 0.4797, 0.5115], ["O", 0.7642, 0.4567, 0.2767], ["O", 0.7223, 0.3856, 0.8633], ["Hf", 0.8989, 0.0192, 0.13], ["O", 0.6596, 0.7846, 0.5323], ["O", 0.2332, 0.5351, 0.922], ["O", 0.021, 0.6587, 0.9555], ["Zr", 0.2868, 0.7915, 0.5158], ["O", 0.8977, 0.86, 0.036], ["O", 0.0402, 0.3778, 0.8782], ["Hf", 0.0867, 0.699, 0.7845], ["Zr", 0.001, 0.7155, 0.3438], ["O", 0.6074, 0.6597, 0.3256], ["O", 0.7224, 0.2651, 0.136], ["O", 0.2475, 0.3695, 0.6099], ["O", 0.5221, 0.8996, 0.3264], ["O", 0.8316, 0.2402, 0.3931], ["O", 0.9548, 0.8157, 0.7148], ["Zr", 0.0957, 0.5072, 0.055], ["O", 0.9243, 0.1956, 0.0563], ["Zr", 0.69, 0.8453, 0.9629], ["O", 0.446, 0.7394, 0.6148], ["Hf", 0.8162, 0.437, 0.47], ["O", 0.7398, 0.3246, 0.6375], ["Hf", 0.8861, 0.4017, 0.7638], ["Zr", 0.4106, 0.5029, 0.0182], ["Zr", 0.5547, 0.8891, 0.6652], ["O", 0.3725, 0.9745, 0.5992], ["O", 0.4689, 0.997, 0.0509], ["Zr", 0.828, 0.7128, 0.6183], ["O", 0.5611, 0.2021, 0.8793], ["O", 0.0864, 0.6562, 0.1833], ["Zr", 0.4602, 0.7487, 0.2303], ["Zr", 0.9014, 0.0055, 0.7227], ["Hf", 0.4054, 0.1599, 0.9911], ["Zr", 0.0741, 0.1748, 0.9263], ["O", 0.1947, 0.8246, 0.6745], ["O", 0.1973, 0.802, 0.9119], ["O", 0.1629, 0.2028, 0.7489], ["O", 0.5011, 0.2342, 0.611], ["O", 0.3182, 0.0304, 0.8642], ["O", 0.2939, 0.1425, 0.1604], ["O", 0.5227, 0.8456, 0.8521], ["O", 0.5602, 0.1745, 0.3478], ["O", 0.2191, 0.4031, 0.3894], ["O", 0.7103, 0.5621, 0.5828], ["Zr", 0.597, 0.3553, 0.2499], ["Hf", 0.2787, 0.3247, 0.229], ["O", 0.88, 0.8458, 0.4567], ["O", 0.5913, 0.0222, 0.5369], ["Zr", 0.6733, 0.1952, 0.5046], ["O", 0.034, 0.8863, 0.26], ["O", 0.982, 0.4395, 0.3593], ["O", 0.0273, 0.1237, 0.2864], ["O", 0.245, 0.2643, 0.9529], ["O", 0.1469, 0.5508, 0.6944], ["O", 0.385, 0.6794, 0.3879], ["O", 0.9632, 0.3821, 0.594], ["O", 0.7369, 0.672, 0.9557], ["O", 0.1472, 0.6729, 0.4602], ["O", 0.6432, 0.7988, 0.1443], ["O", 0.902, 0.5852, 0.7456], ["O", 0.0977, 0.3411, 0.1564], ["O", 0.4242, 0.6962, 0.0463], ["O", 0.0476, 0.0246, 0.5783], ["O", 0.5832, 0.5108, 0.1155], ["O", 0.4196, 0.4143, 0.845], ["Hf", 0.2238, 0.3905, 0.794], ["Zr", 0.7387, 0.2136, 0.9597], ["O", 0.9203, 0.6102, 0.4922], ["O", 0.7337, 0.9002, 0.7533], ["O", 0.8159, 0.0803, 0.5726], ["O", 0.2756, 0.932, 0.385], ["Zr", 0.5437, 0.6159, 0.5029], ["O", 0.3171, 0.1845, 0.4025], ["Zr", 0.5685, 0.3558, 0.7401], ["Hf", 0.1876, 0.0154, 0.2365], ["Zr", 0.9311, 0.0433, 0.4288], ["Hf", 0.3669, 0.8684, 0.9645], ["O", 0.4745, 0.4752, 0.6064], ["O", 0.8339, 0.7075, 0.2564], ["O", 0.2695, 0.8647, 0.1413], ["O", 0.9003, 0.4766, 0.0895], ["Hf", 0.386, 0.3416, 0.4928], ["O", 0.0867, 0.0188, 0.0662], ["O", 0.7468, 0.03, 0.0055], ["Zr", 0.0804, 0.806, 0.062], ["Zr", 0.9137, 0.328, 0.219], ["O", 0.6298, 0.3809, 0.4394]]}, "structure_after_r2scan": {"lattice_angstrom": [[10.777, 0.214, -0.292], [0.214, 10.659, 0.22], [-0.292, 0.22, 10.89]], "sites_fractional": [["O", 0.0564, 0.0109, 0.8155], ["O", 0.2725, 0.4913, 0.1299], ["O", 0.7973, 0.993, 0.2812], ["Hf", 0.744, 0.5997, 0.1261], ["Hf", 0.7122, 0.8337, 0.3333], ["O", 0.8757, 0.181, 0.8318], ["Zr", 0.1974, 0.0305, 0.6949], ["Hf", 0.4407, 0.0467, 0.4219], ["O", 0.4354, 0.4121, 0.3157], ["O", 0.4466, 0.3128, 0.1043], ["Zr", 0.1107, 0.4727, 0.5077], ["O", 0.7697, 0.4521, 0.2787], ["O", 0.7161, 0.3955, 0.861], ["Hf", 0.8998, 0.0239, 0.1323], ["O", 0.6691, 0.7839, 0.5433], ["O", 0.2168, 0.5421, 0.9089], ["O", 0.0125, 0.6653, 0.9515], ["Zr", 0.2852, 0.7911, 0.5197], ["O", 0.9017, 0.8826, 0.015], ["O", 0.0337, 0.3777, 0.8786], ["Hf", 0.0921, 0.6914, 0.7863], ["Zr", 0.0063, 0.7163, 0.3326], ["O", 0.6122, 0.6603, 0.3331], ["O", 0.7308, 0.2617, 0.1468], ["O", 0.257, 0.3648, 0.6089], ["O", 0.5256, 0.907, 0.3277], ["O", 0.8314, 0.2243, 0.4111], ["O", 0.9444, 0.8198, 0.7132], ["Zr", 0.0876, 0.5044, 0.0465], ["O", 0.9255, 0.2009, 0.0546], ["Zr", 0.6588, 0.8687, 0.9742], ["O", 0.4514, 0.7352, 0.6146], ["Hf", 0.8231, 0.4235, 0.4666], ["O", 0.7359, 0.3112, 0.6492], ["Hf", 0.8784, 0.4035, 0.7595], ["Zr", 0.4077, 0.5035, 0.0159], ["Zr", 0.5469, 0.8853, 0.6722], ["O", 0.3706, 0.9734, 0.6014], ["O", 0.4824, 0.9808, 0.0432], ["Zr", 0.8459, 0.7042, 0.5989], ["O", 0.5556, 0.2082, 0.8888], ["O", 0.0819, 0.6499, 0.1788], ["Zr", 0.4509, 0.7608, 0.2336], ["Zr", 0.8749, 0.9951, 0.7589], ["Hf", 0.4067, 0.1567, 0.9963], ["Zr", 0.073, 0.1724, 0.9191], ["O", 0.194, 0.8194, 0.6753], ["O", 0.1899, 0.8035, 0.9125], ["O", 0.1539, 0.2085, 0.7464], ["O", 0.5031, 0.2337, 0.6128], ["O", 0.3104, 0.0366, 0.87], ["O", 0.3068, 0.1336, 0.1671], ["O", 0.501, 0.8365, 0.8503], ["O", 0.5633, 0.174, 0.355], ["O", 0.2287, 0.4229, 0.3837], ["O", 0.7308, 0.551, 0.5813], ["Zr", 0.6017, 0.3516, 0.2532], ["Hf", 0.2844, 0.3241, 0.23], ["O", 0.8905, 0.84, 0.4493], ["O", 0.5904, 0.0188, 0.5446], ["Zr", 0.675, 0.1886, 0.5195], ["O", 0.0369, 0.8841, 0.2415], ["O", 0.9898, 0.4023, 0.3699], ["O", 0.0176, 0.1194, 0.2782], ["O", 0.2448, 0.264, 0.9529], ["O", 0.1472, 0.5494, 0.6839], ["O", 0.3898, 0.6858, 0.3909], ["O", 0.9643, 0.3787, 0.6034], ["O", 0.7242, 0.6939, 0.9669], ["O", 0.1515, 0.6733, 0.4576], ["O", 0.6338, 0.7991, 0.1545], ["O", 0.9159, 0.5861, 0.7424], ["O", 0.1012, 0.3381, 0.1598], ["O", 0.4204, 0.693, 0.0527], ["O", 0.0886, 0.0339, 0.5366], ["O", 0.5843, 0.5041, 0.1119], ["O", 0.4121, 0.4218, 0.8412], ["Hf", 0.221, 0.39, 0.7891], ["Zr", 0.739, 0.2261, 0.9687], ["O", 0.9307, 0.5965, 0.4741], ["O", 0.7052, 0.925, 0.7866], ["O", 0.8277, 0.0592, 0.5896], ["O", 0.2829, 0.9321, 0.381], ["Zr", 0.5568, 0.6202, 0.5046], ["O", 0.321, 0.197, 0.398], ["Zr", 0.5622, 0.3539, 0.7434], ["Hf", 0.1871, 0.0158, 0.2316], ["Zr", 0.9322, 0.0449, 0.4345], ["Hf", 0.3571, 0.8662, 0.961], ["O", 0.4819, 0.4785, 0.6026], ["O", 0.8348, 0.7101, 0.2499], ["O", 0.2767, 0.8639, 0.1436], ["O", 0.8966, 0.4788, 0.0904], ["Hf", 0.3912, 0.3525, 0.489], ["O", 0.0918, 0.0239, 0.0591], ["O", 0.7332, 0.0424, 0.0206], ["Zr", 0.0753, 0.8068, 0.0554], ["Zr", 0.9191, 0.323, 0.2179], ["O", 0.6347, 0.3782, 0.441]]}, "run_times": ["r²SCAN and HSE06 on the channel's crystal in our DFT code (8 atoms): 44 s on 16 vCPUs (Intel Xeon).", "melt, quench and vibrations of the glass with PET-MAD, 6 runs (99 atoms): 1,718 to 1,877 s each on 4 vCPUs (AMD EPYC).", "r²SCAN relaxation of the glass in our DFT code, 6 runs (99 atoms): 141 to 843 s each on 16 vCPUs (AMD EPYC, Intel Xeon).", "levels of the glass in our DFT code, once with HSE06 and twice with dielectric-dependent PBE0, 6 runs (99 atoms): 269 to 452 s each on 16 vCPUs (AMD EPYC).", "melt and quench of the insulator on the channel with PET-MAD, 10 runs (224 atoms): 1,155 to 3,379 s each on 16 vCPUs (AMD EPYC).", "r²SCAN relaxation of the stack in our DFT code, 10 runs (224 atoms): 191 to 580 s each on 16 vCPUs (AMD EPYC, Intel Xeon)."]}